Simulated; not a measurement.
{"formula": "SrGeV2O8", "space_group": "C2/m", "property": "phonon spectrum", "method": {"name": "harmonic phonons by finite displacements in r²SCAN", "program": "Our DFT code for the forces and phonopy 4.13 for the interpolation, with our own scripts for the force constants and sums", "known_error": "In our tests of r²SCAN, 11 of 136 crystals with a measured structure had an imaginary mode, and in 7 crystals whose lowest mode was at 20i to 73i cm⁻¹, VASP's lay within 9 cm⁻¹ of it."}, "notes": ["The force constants are from frozen waves at 6 distinct wavevectors, on a superlattice that is at least 10 Å across.", "The LO–TO splitting is from Born charges and ε∞ found by perturbation theory in our DFT code with r²SCAN.", "The optical frequencies at Γ are without the shift of the longitudinal modes.", "The zone's boundary is listed only where a wave doubles the cell.", "The dispersion's lines are in the reciprocal axes of the conventional cell, and run from Γ up to the wave that doubles the primitive cell. A point with * is interpolated, which is least sure for the lowest branches, and can make a real mode imaginary. At ζ = 0 the longitudinal modes have their shift for that direction.", "A negative frequency is an imaginary one.", "Wavevectors q are in the reciprocal axes of the conventional cell.", "The remaining notes are on the crystal's structure and ground state.", "In our tests on thirteen oxides of pentavalent V, the gap in r²SCAN was from 13% narrower than the measured one to 30% wider, and more often wider."], "caution": "Some of these results are doubtful; see the notes after them.", "structure": {"cell": {"a": 8.369, "b": 5.515, "c": 7.156, "beta": 92.83}, "sites": [["Sr", "2a", 0, 0, 0], ["Ge", "2c", 0, 0, 0.5], ["V", "4i", 0.3696, 0, 0.7102], ["O", "4i", 0.2214, 0, 0.5422], ["O", "4i", 0.3025, 0, 0.9228], ["O", "8j", 0.0162, 0.2351, 0.3101]], "relaxed_in": "r²SCAN", "starting_structure": "a calculated one, made by putting other elements into a structure from the Materials Project or the Crystallography Open Database and relaxing it with the learned potential PET-OMat"}, "values": {"has_imaginary_modes": true, "most_imaginary_frequency_cm-1": -52, "most_imaginary_at": "q = (1, 0, 1/2)", "highest_frequency_cm-1": 1012, "optical_frequencies_at_gamma_cm-1": [50, 92, 137, 142, 159, 178, 178, 197, 215, 253, 254, 257, 292, 335, 337, 346, 373, 374, 413, 419, 424, 438, 473, 493, 498, 695, 742, 776, 809, 889, 944, 948, 974], "highest_longitudinal_frequency_at_gamma_cm-1": 1012, "frequencies_at_zone_boundary_cm-1": {"q = (1, 0, 1/2)": [-52, 68, 94, 116, 128, 156, 158, 159, 171, 194, 208, 214, 257, 270, 272, 278, 292, 322, 328, 366, 370, 375, 424, 434, 456, 498, 499, 504, 709, 759, 849, 868, 910, 936, 938, 997], "q = (0, 0, 1/2)": [-44, 53, 73, 76, 96, 118, 130, 177, 182, 194, 200, 208, 229, 263, 266, 294, 320, 342, 354, 370, 391, 413, 415, 434, 437, 469, 496, 526, 694, 743, 774, 813, 944, 945, 982, 989], "q = (1/2, 1/2, 0)": [14, 70, 84, 114, 121, 138, 146, 167, 194, 210, 231, 246, 255, 261, 274, 297, 306, 318, 323, 352, 357, 407, 409, 451, 453, 476, 500, 506, 740, 787, 811, 848, 919, 933, 946, 987], "q = (1, 0, 0)": [41, 41, 110, 116, 119, 122, 140, 159, 179, 206, 212, 215, 263, 272, 278, 288, 297, 313, 318, 367, 370, 375, 429, 431, 434, 499, 504, 515, 711, 758, 857, 860, 912, 919, 948, 1004], "q = (1/2, 1/2, 1/2)": [60, 77, 78, 112, 125, 144, 159, 163, 182, 198, 231, 244, 261, 263, 277, 298, 303, 318, 320, 353, 360, 400, 413, 434, 449, 488, 492, 511, 738, 783, 822, 849, 910, 930, 956, 985]}, "dispersion_cm-1": {"(ζ, 0, 0)": {"ζ = 0": [0, 0, 0, 50, 100, 137, 142, 161, 178, 178, 197, 216, 253, 254, 287, 292, 335, 346, 350, 373, 379, 413, 419, 438, 462, 473, 493, 502, 695, 742, 776, 863, 897, 944, 974, 1008], "ζ = 1/2*": [33, 45, 73, 75, 105, 133, 144, 160, 174, 190, 196, 230, 259, 271, 272, 292, 312, 322, 329, 366, 384, 401, 422, 432, 455, 478, 499, 510, 703, 750, 813, 864, 906, 940, 956, 1006], "ζ = 1": [41, 41, 110, 116, 119, 122, 140, 159, 179, 206, 212, 215, 263, 272, 278, 288, 297, 313, 318, 367, 370, 375, 429, 431, 434, 499, 504, 515, 711, 758, 857, 860, 912, 919, 948, 1004]}, "(0, ζ, 0)": {"ζ = 0": [0, 0, 0, 64, 92, 137, 142, 159, 178, 178, 197, 215, 254, 255, 257, 335, 337, 338, 373, 374, 392, 413, 419, 424, 438, 473, 493, 498, 695, 776, 809, 889, 911, 944, 948, 974], "ζ = 1/2*": [-8, 70, 94, 121, 122, 133, 156, 169, 181, 198, 229, 239, 247, 281, 283, 295, 300, 324, 338, 352, 372, 383, 402, 442, 473, 481, 481, 507, 763, 775, 806, 869, 903, 937, 943, 983], "ζ = 2/3*": [-34, 61, 103, 119, 127, 146, 158, 164, 194, 201, 220, 220, 242, 277, 282, 292, 314, 321, 331, 356, 363, 374, 406, 439, 459, 489, 491, 511, 759, 761, 826, 862, 907, 932, 940, 992], "ζ = 1": [41, 41, 110, 116, 119, 122, 140, 159, 179, 206, 212, 215, 263, 272, 278, 288, 297, 313, 318, 367, 370, 375, 429, 431, 434, 499, 504, 515, 711, 758, 857, 860, 912, 919, 948, 1004]}, "(0, 0, ζ)": {"ζ = 0": [0, 0, 0, 50, 93, 137, 142, 178, 178, 182, 197, 223, 253, 254, 257, 292, 335, 337, 346, 373, 382, 413, 419, 433, 438, 473, 493, 524, 695, 742, 776, 810, 944, 948, 974, 994], "ζ = 1/4*": [-10, 33, 48, 62, 87, 135, 135, 172, 182, 190, 197, 218, 238, 260, 263, 293, 327, 340, 350, 371, 387, 413, 417, 433, 438, 471, 495, 525, 695, 742, 775, 811, 944, 946, 977, 992], "ζ = 1/2": [-44, 53, 73, 76, 96, 118, 130, 177, 182, 194, 200, 208, 229, 263, 266, 294, 320, 342, 354, 370, 391, 413, 415, 434, 437, 469, 496, 526, 694, 743, 774, 813, 944, 945, 982, 989]}}, "density_of_states": {"bin_width_cm-1": 100, "percent_of_modes": [9, 18, 17, 16, 14, 4, 0, 6, 5, 11, 0], "percent_imaginary": 0.6}, "mean_frequency_cm-1": null, "zero_point_energy_meV_per_atom": null, "vibrational_entropy_J_per_K_mol_atoms": null, "isochoric_heat_capacity_J_per_K_mol_atoms": null}, "ground_state": {"method": "r²SCAN", "program": "our DFT code", "energy_above_hull_meV_per_atom": 5, "magnetic_order": "none"}, "notes_on_the_results": {"notes": ["There are imaginary modes at 2 of the 6 wavevectors that were calculated. The lowest calculated mode is 52i cm⁻¹ at q = (1, 0, 1/2). It has 68% of its kinetic energy on Sr and 29% on O, and moves the atoms mostly along b. Sr moves furthest. So the crystal would distort at 0 K, unless zero-point motion prevents it. Heat can make such a structure stable, which harmonic phonons can't show.", "The sums over the modes don't count as values, since they need every mode to be real. With every imaginary mode, which is 0.6% of all, taken as a real one of the same size, the sums over the zone give a mean frequency of 405 cm⁻¹, a zero-point energy of 75.4 meV per atom, and at 298 K an entropy of 19.7 and a heat capacity of 18.0 J/(K·mol of atoms). The lowest gap in the spectrum runs from 526 to 694 cm⁻¹.", "The remaining notes are on the crystal's structure and ground state.", "The crystal lies 5 meV per atom above another structure of this formula, one built by analogy with a form of SrGeP₂O₈, in space group C2/c."]}, "run_times": {"this_property": ["Our DFT code, r²SCAN single point, 27 runs (12 atoms, 128 k-points): 17 to 51 s each on 4 vCPUs, summing to 15 min.", "Our DFT code, r²SCAN single point, 74 runs (24 atoms, 64 k-points): 8 to 21 s each on 16 vCPUs, summing to 16 min.", "Our DFT code, r²SCAN DFPT permittivity and Born charges with their ground state (12 atoms, 64 k-points, further k-points of its own for the field's response): 8 s on 16 vCPUs (AMD EPYC).", "phonopy, phonon spectrum and thermal properties from given force constants (12 atoms): 8 s on 4 vCPUs (Intel Xeon).", "phonopy, phonon density of states from given force constants (12 atoms): 4 s on 4 vCPUs (Intel Xeon).", "phonopy, phonon dispersion from given force constants (12 atoms): 1 s on 4 vCPUs (Intel Xeon).", "Together these used 5.4 vCPU-hours."]}}